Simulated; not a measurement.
{"material": "amorphous SiO₂/largely crystalline HfO₂ with an oxide layer of 50% P and 50% Tc", "family": "dipole layers between amorphous silica and largely crystalline hafnia", "design": {"dopant": "P", "codopant": "Tc", "share": 50}, "added_cations_1e14_per_cm2": {"P": 3.63, "Tc": 3.63}, "method": "Learned potentials made this structure. NEP89 quenched the two films, and PET-MAD relaxed them, and then, with every mass set to 25 u, melted the middle of the stack at 5000 K, held it at 3200 K for 4.5 ps, cooled it to 1400 K in 9 ps and then to 100 K, and relaxed it. r²SCAN at 500 eV (PAW, Γ point, dipole correction) then relaxed it for up to 12 steps, towards 0.12 eV/Å. Atoms tagged 0 stayed where the potentials put them, and those tagged 2 moved as one body. The undoped stacks' and crystalline oxides' values were calculated beforehand in the DFT code, with the same PAW files. A threshold shift is the vacuum step of a blank, which is the same stack with a layer of HfO₂, less this stack's. In trials with P alone, no chain of bonds joined the silica to the hafnia in 3 of 16 cells. The shift of such a cell is that of two separate faces with the oxide between them, and not of a bonded gate stack. In trials with Tc alone, no chain of bonds joined the silica to the hafnia in 8 of 11 cells. The shift of such a cell is that of two separate faces with the oxide between them, and not of a bonded gate stack.", "check_against_measurements": "This method missed its check: for six elements, differences between mean shifts were 0.32 V off, where 0.25 was allowed and predicting no change gives 0.44. That supports a large change's direction, and not its size. The other quantities are unchecked. No measured shift was compared for P. No measured shift was compared for Tc.", "limits": "There is no silicon channel, gate metal or fixed charge, and the layer was put at the interface by hand. The potentials have no explicit long-range electrostatics. PET-MAD's energies favour large dipoles more than r²SCAN's do, so it probably exaggerates differences between layers. The slab's free faces can set its gap. The melt's height is fixed by an assumed volume for each oxide, which the added thickness mostly repeats.", "note": "This is one small glass. Its step scatters from glass to glass by 0.6 to 1.2 V, depending on the layer, so only the mean of many is a prediction. A state's shares are as the DFT code divides it among the atoms, and another division would give other shares.", "zero_of_the_shifts": "The blank only adds HfO₂ to HfO₂, which should shift nothing, yet its vacuum step lies 0.26 ± 0.05 V from that of the stack with no layer, for an unknown cause. So the zero of these shifts is unsure by about that much, and those from the blank were mostly more negative than the measured ones.", "r2SCAN": {"vacuum_step_hafnia_less_silica_eV": -2.667, "slab_gap_eV": 1.23, "highest_filled_state_shares": {"Si": 0.03, "O": 0.97, "Hf": 0.0, "Tc": 0.0, "P": 0.0}, "lowest_empty_state_shares": {"Si": 0.0, "O": 0.48, "Hf": 0.02, "Tc": 0.49, "P": 0.01}, "threshold_shift_V": 1.051, "largest_force_left_eV_per_angstrom": 0.238, "dopants": {"P": {"effective_coordination_number": 4.23, "oxygen_bond_angstrom": 1.583, "share_of_its_oxygens_on_Si": 0.0, "share_of_its_oxygens_on_Hf": 0.53}, "Tc": {"effective_coordination_number": 3.99, "oxygen_bond_angstrom": 1.726, "share_of_its_oxygens_on_Si": 0.0, "share_of_its_oxygens_on_Hf": 0.41}}, "Si_O_Si_bridges": 48, "oxygens_on_one_Si": 0, "O_O_bonds": 0}, "structure_from_the_learned_potentials": {"cell_angstrom": [10.5, 10.5, 31.0], "elements": "Si O Si O O O O O O Si O O O O Si Si O Si O Si O O O O Si O Si Si O O Si O O Si Si Si O O O Si O Si O O O Si Si Si Si O O O O O O O O O O O Si Si O O Si O O Si O O O O Hf O O O O O O O O O O O Hf Hf Hf O Hf O O O O O Hf Hf O O Hf O Hf O O O Hf O O O O Hf Hf O O Hf O O O O Hf Hf O O Hf Hf O O Hf O O Hf O O O Hf Hf O O O Hf O Hf O Hf O O Tc O O O O O Tc Tc Tc O O O O O O P O O O O O O O O O P P P O O O", "tags": "11101010110010101110000110000110000010011010110111100110111000100001110011112122211211121222111221212222121122212221211121121112211112211221222211111111111111111111111111111111", "positions_angstrom": [[5.223, 9.524, 11.282], [10.168, 1.102, 10.058], [2.527, 8.878, 11.293], [9.895, 1.526, 6.003], [6.055, 2.769, 12.111], [2.95, 8.216, 5.281], [3.968, 8.83, 12.06], [3.954, 6.67, 8.706], [8.612, 2.284, 11.981], [9.746, 1.188, 11.655], [7.539, 0.433, 5.235], [5.524, 9.154, 5.206], [1.517, 7.622, 11.548], [8.316, 4.594, 7.647], [8.009, 9.297, 11.33], [4.426, 3.384, 8.529], [3.406, 2.038, 12.366], [7.231, 4.521, 8.831], [1.927, 2.187, 10.32], [0.412, 2.685, 6.546], [1.203, 8.597, 7.192], [1.874, 0.763, 8.171], [1.94, 2.366, 6.13], [7.471, 5.913, 9.653], [8.336, 6.122, 11.032], [10.326, 4.081, 5.981], [7.068, 9.426, 5.676], [8.041, 10.284, 8.276], [0.317, 2.795, 8.175], [5.384, 8.651, 9.899], [2.005, 1.449, 11.777], [9.375, 7.399, 7.227], [2.1, 6.208, 6.776], [9.219, 7.242, 5.609], [4.06, 9.236, 5.936], [2.875, 1.327, 6.981], [0.564, 1.69, 12.497], [3.12, 4.274, 8.201], [8.546, 5.795, 5.284], [7.481, 3.344, 11.54], [6.6, 9.516, 12.11], [1.636, 7.568, 6.003], [8.214, 7.694, 11.41], [5.764, 4.244, 8.176], [7.481, 3.331, 9.907], [4.745, 2.118, 11.4], [8.265, 1.59, 6.112], [4.147, 8.259, 8.935], [0.633, 6.879, 10.382], [4.503, 3.032, 10.094], [7.789, 9.939, 9.825], [0.289, 7.352, 5.076], [3.415, 0.221, 5.937], [9.956, 5.921, 10.922], [2.827, 8.83, 9.687], [9.588, 9.929, 7.94], [7.822, 4.885, 11.986], [4.943, 0.581, 10.907], [9.184, 10.192, 12.009], [7.849, 1.303, 7.69], [10.303, 8.498, 7.99], [2.657, 5.803, 8.25], [1.523, 5.983, 9.38], [7.112, 9.356, 7.308], [8.732, 4.411, 6.103], [4.313, 8.902, 7.487], [8.168, 8.371, 5.075], [0.917, 1.671, 9.169], [1.944, 10.331, 11.632], [10.455, 8.089, 9.532], [4.19, 2.051, 7.626], [7.878, 3.098, 5.61], [7.664, 10.078, 20.632], [6.335, 1.404, 19.976], [9.24, 8.763, 20.191], [0.239, 5.561, 14.16], [0.706, 4.279, 25.924], [10.492, 6.798, 16.77], [4.207, 4.279, 25.924], [0.707, 9.528, 25.925], [9.459, 1.87, 23.915], [5.69, 9.365, 20.72], [3.432, 8.502, 20.232], [7.707, 9.527, 25.924], [9.475, 7.417, 21.83], [3.994, 4.6, 20.361], [5.907, 7.609, 21.869], [4.208, 9.528, 25.924], [2.558, 7.381, 21.715], [5.958, 9.845, 24.105], [5.956, 1.872, 23.915], [9.458, 9.844, 24.104], [7.378, 5.037, 18.543], [0.818, 8.999, 18.725], [0.544, 10.051, 20.409], [2.456, 8.377, 25.495], [4.204, 7.087, 25.862], [10.146, 1.72, 17.282], [9.458, 3.128, 25.497], [0.715, 3.228, 22.11], [4.208, 5.712, 24.394], [7.709, 4.278, 25.925], [7.71, 7.086, 25.865], [4.209, 1.838, 25.871], [0.716, 4.664, 20.639], [2.457, 4.597, 24.106], [4.14, 8.755, 22.386], [0.557, 0.748, 22.278], [9.458, 4.592, 24.102], [5.958, 3.127, 25.498], [9.458, 8.377, 25.496], [7.605, 0.782, 22.252], [0.707, 7.086, 25.869], [4.209, 0.466, 24.399], [2.452, 7.123, 23.911], [4.309, 6.079, 22.037], [0.708, 1.837, 25.87], [0.771, 8.457, 21.73], [7.761, 4.816, 20.613], [10.064, 7.553, 18.539], [2.459, 1.875, 23.916], [4.061, 3.198, 22.029], [9.436, 2.164, 21.834], [2.457, 3.129, 25.499], [7.731, 3.306, 22.153], [0.615, 5.961, 22.272], [2.366, 1.991, 21.758], [5.959, 4.595, 24.106], [5.958, 7.121, 23.913], [5.948, 2.367, 21.889], [7.849, 6.025, 22.251], [2.345, 3.472, 20.291], [9.412, 3.657, 20.385], [7.709, 0.462, 24.397], [0.707, 5.714, 24.395], [7.876, 1.109, 15.909], [4.518, 0.662, 22.016], [7.708, 1.836, 25.867], [0.709, 0.465, 24.398], [9.324, 0.771, 20.345], [7.71, 5.712, 24.395], [9.461, 7.12, 23.913], [5.957, 8.378, 25.494], [2.459, 9.849, 24.107], [6.731, 6.288, 16.26], [6.671, 6.687, 18.201], [7.657, 10.186, 18.338], [8.119, 7.689, 17.981], [4.966, 4.473, 16.095], [0.549, 4.049, 18.459], [4.627, 5.464, 18.4], [6.888, 0.184, 16.873], [0.111, 7.036, 14.954], [0.937, 2.388, 18.111], [6.602, 6.722, 20.154], [9.749, 6.233, 20.079], [2.271, 2.26, 17.113], [7.716, 8.588, 22.094], [2.509, 4.974, 17.037], [2.538, 10.452, 21.171], [4.053, 9.798, 21.01], [9.215, 7.829, 14.43], [4.416, 2.784, 19.093], [5.464, 7.857, 18.149], [5.937, 4.094, 20.687], [5.514, 1.239, 17.548], [6.342, 9.382, 15.988], [5.69, 5.873, 13.95], [1.232, 1.379, 19.572], [2.349, 5.971, 20.278], [5.531, 5.851, 15.386], [3.916, 5.323, 17.016], [5.061, 1.448, 19.056], [1.446, 7.993, 14.591], [4.185, 0.26, 19.438], [4.272, 6.623, 16.096]]}, "structure_after_r2SCAN": {"cell_angstrom": [10.5, 10.5, 31.0], "elements": "Si O Si O O O O O O Si O O O O Si Si O Si O Si O O O O Si O Si Si O O Si O O Si Si Si O O O Si O Si O O O Si Si Si Si O O O O O O O O O O O Si Si O O Si O O Si O O O O Hf O O O O O O O O O O O Hf Hf Hf O Hf O O O O O Hf Hf O O Hf O Hf O O O Hf O O O O Hf Hf O O Hf O O O O Hf Hf O O Hf Hf O O Hf O O Hf O O O Hf Hf O O O Hf O Hf O Hf O O Tc O O O O O Tc Tc Tc O O O O O O P O O O O O O O O O P P P O O O", "tags": "11101010110010101110000110000110000010011010110111100110111000100001110011112122211211121222111221212222121122212221211121121112211112211221222211111111111111111111111111111111", "positions_angstrom": [[5.227, 9.522, 11.267], [10.173, 1.101, 10.063], [2.532, 8.877, 11.28], [9.895, 1.526, 6.003], [6.06, 2.761, 12.109], [2.95, 8.216, 5.281], [3.969, 8.842, 12.053], [3.954, 6.67, 8.706], [8.628, 2.312, 11.979], [9.748, 1.196, 11.651], [7.539, 0.433, 5.235], [5.524, 9.154, 5.206], [1.529, 7.611, 11.538], [8.316, 4.594, 7.647], [8.0, 9.309, 11.324], [4.426, 3.384, 8.529], [3.414, 2.019, 12.362], [7.229, 4.524, 8.822], [1.925, 2.185, 10.322], [0.412, 2.685, 6.546], [1.203, 8.597, 7.192], [1.874, 0.763, 8.171], [1.94, 2.366, 6.13], [7.463, 5.914, 9.647], [8.323, 6.133, 11.02], [10.326, 4.081, 5.981], [7.068, 9.426, 5.676], [8.041, 10.284, 8.276], [0.317, 2.795, 8.175], [5.39, 8.64, 9.897], [2.005, 1.441, 11.77], [9.375, 7.399, 7.227], [2.1, 6.208, 6.776], [9.219, 7.242, 5.609], [4.06, 9.236, 5.936], [2.875, 1.327, 6.981], [0.568, 1.675, 12.508], [3.12, 4.274, 8.201], [8.546, 5.795, 5.284], [7.48, 3.352, 11.527], [6.593, 9.521, 12.115], [1.636, 7.568, 6.003], [8.189, 7.706, 11.387], [5.764, 4.244, 8.176], [7.482, 3.336, 9.903], [4.746, 2.111, 11.386], [8.265, 1.59, 6.112], [4.152, 8.256, 8.928], [0.629, 6.875, 10.371], [4.501, 3.035, 10.096], [7.778, 9.961, 9.83], [0.289, 7.352, 5.076], [3.415, 0.221, 5.937], [9.945, 5.926, 10.927], [2.836, 8.834, 9.682], [9.588, 9.929, 7.94], [7.797, 4.899, 11.989], [4.953, 0.58, 10.887], [9.162, 10.213, 12.022], [7.849, 1.303, 7.69], [10.303, 8.498, 7.99], [2.657, 5.803, 8.25], [1.518, 5.976, 9.379], [7.112, 9.356, 7.308], [8.732, 4.411, 6.103], [4.313, 8.902, 7.487], [8.168, 8.371, 5.075], [0.918, 1.67, 9.164], [1.932, 10.323, 11.622], [10.455, 8.092, 9.535], [4.19, 2.051, 7.626], [7.878, 3.098, 5.61], [8.13, 10.388, 20.171], [6.804, 1.7, 19.514], [9.697, 9.058, 19.692], [1.16, 5.5, 14.021], [1.163, 4.6, 25.476], [10.733, 7.036, 16.313], [4.665, 4.601, 25.477], [1.164, 9.85, 25.477], [9.916, 2.191, 23.467], [6.152, 9.679, 20.281], [3.884, 8.804, 19.794], [8.164, 9.849, 25.476], [9.945, 7.734, 21.377], [4.432, 4.894, 19.967], [6.36, 7.935, 21.426], [4.666, 9.849, 25.477], [3.007, 7.702, 21.284], [6.415, 10.166, 23.657], [6.413, 2.193, 23.468], [9.916, 10.166, 23.656], [7.886, 5.408, 18.105], [1.329, 9.249, 18.272], [1.016, 10.371, 19.903], [2.914, 8.699, 25.048], [4.661, 7.409, 25.414], [10.728, 2.05, 16.519], [9.916, 3.45, 25.05], [1.173, 3.53, 21.689], [4.665, 6.034, 23.947], [8.167, 4.6, 25.478], [8.167, 7.408, 25.417], [4.666, 2.159, 25.424], [1.165, 4.941, 20.217], [2.914, 4.918, 23.658], [4.59, 9.082, 21.945], [1.025, 1.062, 21.808], [9.916, 4.914, 23.654], [6.415, 3.449, 25.05], [9.916, 8.698, 25.048], [8.063, 1.097, 21.793], [1.165, 7.408, 25.421], [4.666, 0.787, 23.951], [2.909, 7.445, 23.463], [4.791, 6.403, 21.594], [1.166, 2.159, 25.423], [1.231, 8.776, 21.248], [8.215, 5.12, 20.187], [10.588, 7.817, 18.098], [2.917, 2.197, 23.469], [4.527, 3.519, 21.625], [9.888, 2.466, 21.395], [2.915, 3.451, 25.052], [8.176, 3.622, 21.729], [1.056, 6.276, 21.838], [2.845, 2.29, 21.346], [6.416, 4.917, 23.659], [6.416, 7.442, 23.465], [6.409, 2.681, 21.442], [8.293, 6.354, 21.797], [2.789, 3.733, 19.861], [9.854, 3.956, 19.97], [8.166, 0.784, 23.95], [1.164, 6.036, 23.947], [8.291, 1.473, 15.421], [4.955, 0.991, 21.559], [8.165, 2.158, 25.419], [1.166, 0.786, 23.95], [9.79, 1.075, 19.897], [8.167, 6.033, 23.948], [9.918, 7.442, 23.465], [6.415, 8.699, 25.047], [2.916, 10.17, 23.66], [6.881, 6.531, 15.924], [7.191, 7.047, 17.736], [8.159, 10.557, 17.831], [8.601, 8.032, 17.495], [4.855, 5.077, 15.655], [0.932, 4.274, 18.041], [4.927, 5.826, 18.06], [7.336, 0.523, 16.391], [0.745, 7.042, 14.55], [1.422, 2.701, 17.496], [7.08, 7.03, 19.68], [10.216, 6.526, 19.648], [2.831, 2.804, 16.597], [8.182, 8.904, 21.626], [2.619, 5.847, 16.916], [2.994, 10.787, 20.678], [4.508, 10.107, 20.552], [9.905, 7.605, 13.702], [4.87, 3.064, 18.679], [5.98, 8.22, 17.801], [6.393, 4.4, 20.23], [5.941, 1.521, 17.087], [6.86, 9.699, 15.502], [5.726, 6.595, 13.641], [1.678, 1.617, 18.895], [2.797, 6.25, 19.903], [5.565, 6.414, 15.062], [4.062, 5.955, 16.789], [5.519, 1.734, 18.61], [2.034, 8.111, 14.366], [4.656, 0.538, 18.983], [4.524, 7.284, 15.947]]}, "run_times": ["melt and quench of 2 cells with the learned potential PET-MAD, 64 runs (176 atoms): 3,109 to 8,227 s each on 4 vCPUs (AMD EPYC, Intel Xeon).", "r²SCAN relaxation, 126 runs (176 atoms): 161 to 2,006 s each on 16 vCPUs (AMD EPYC, Intel Xeon).", "HSE06 single point, 3 runs (176 atoms): 823 to 1,023 s each on 16 vCPUs (AMD EPYC)."]}